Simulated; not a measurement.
{"formula": "CaTaO2N", "space_group": "Pmc2_1", "property": "relaxed structure and ground state", "method": {"name": "PBE", "program": "VASP 6.6.1", "in_general": "The crystal is relaxed with density functional theory in VASP, a plane-wave PAW code, using PBE, a GGA functional, with spin. DFT starts from a learned potential's guess (PET-MAD or PET-OMat) where that lies near the starting structure, and from the starting structure too where the guess goes far. A few collinear magnetic orders are tried wherever a moment survives, and the relaxation keeps the starting symmetry unless such an order lowers it. All this is at 0 K, for perfectly ordered crystals, without zero-point energy, spin–orbit coupling, a Hubbard U or long-range dispersion forces. VASP gives the energies, forces and stresses, and our own optimiser moves the atoms and the cell, with the stress corrected for the finite cutoff.", "caveats": ["The real crystal has O and N mixed. This is an ordered model of it."]}, "values": {"volume_Å3_per_atom": 12.54, "density_g_per_cm3": 7.07, "formation_energy_eV_per_atom": -2.395, "band_gap_eV": 1.74, "least_direct_gap_eV": 1.79, "magnetic_order": "none"}, "structure": {"cell": {"a": 7.842, "b": 5.596, "c": 5.714}, "sites": [["Ca", "2a", 0, 0.2346, 0], ["Ca", "2b", 0.5, 0.2576, 0.0828], ["Ta", "4c", 0.2543, 0.2647, 0.5476], ["O", "2a", 0, 0.3317, 0.548], ["O", "2b", 0.5, 0.1525, 0.5027], ["O", "4c", 0.2024, 0.0373, 0.2337], ["N", "4c", 0.2961, 0.4651, 0.815]], "relaxed_in": "PBE", "starting_structure": "a calculated one from the Materials Project", "before_relaxation": {"space_group": "Pmc2_1", "cell": {"a": 7.858, "b": 5.597, "c": 5.715}, "sites": [["Ca", "2a", 0, 0.2321, 0], ["Ca", "2b", 0.5, 0.2577, 0.0868], ["Ta", "4c", 0.2541, 0.2654, 0.5494], ["O", "2a", 0, 0.332, 0.5555], ["O", "2b", 0.5, 0.1533, 0.5084], ["O", "4c", 0.202, 0.0376, 0.2414], ["N", "4c", 0.296, 0.4643, 0.8212]]}}, "notes_on_the_results": {"notes": ["Relaxed CaTaO₂N: space group Pmc2_1, 20 atoms in the primitive cell, 12.54 Å³ per atom, 7.07 g/cm³", "Neighbours: Ca1 has 8 O (6 at 2.35 to 2.67 and 2 at 3.18 Å) and 2 N at 2.86 Å [2 more N at 3.39 Å]. Ca2 has 4 O (1 at 2.34, 1 at 2.47 and 2 at 2.78 Å) and 4 N (2 at 2.50 and 2 at 2.59 Å). Ta has 2 N at 1.92 and 2.04 Å and 4 O (1 at 2.03, 2 at 2.04 and 1 at 2.24 Å) [TaN₂O₄ octahedron, uneven bonds, angles 84 to 97°]. O1 has 2 Ta at 2.03 Å (159° apart) and 4 Ca (1 at 2.44, 1 at 2.64 and 2 at 3.18 Å). O2 has 2 Ta at 2.04 Å (141° apart) and 2 Ca at 2.34 and 2.47 Å. O3 has 2 Ta at 2.04 and 2.24 Å and 3 Ca (1 at 2.35, 1 at 2.67 and 1 at 2.78 Å). N has 2 Ta at 1.92 and 2.04 Å (157° apart) and 3 Ca (1 at 2.50, 1 at 2.59 and 1 at 2.86 Å). The shortest Ca–Ta distance is 3.27 Å, Ta–Ta 3.85 Å and Ca–Ca 3.88 Å.", "Formation energy: −2.395 eV per atom, from fcc Ca (space group Fm-3m), bcc Ta (space group Im-3m), O₂ molecules and N₂ molecules.", "Magnetism: no moments survive from a start with parallel spins.", "Band gap (PBE): 1.74 eV, indirect, from the zone-boundary point k = (0.5, 0, 0) to Γ. The least direct gap is 1.79 eV, at Γ. Here k is in the reciprocal axes of the conventional cell."]}, "run_times": {"this_calculation": ["The learned potential PET-MAD, first guess at the structure, which DFT may not use (20 atoms): 10 s on 4 vCPUs (AMD EPYC).", "VASP, PBE single point, 2 runs (20 atoms): 64 s (90 k-points) and 2.1 min (24 k-points, spin-polarised, light settings) on 32 vCPUs.", "The learned potential PET-OMat, finite-difference Hessian to precondition DFT's relaxation (20 atoms): 12 s on 4 vCPUs (Intel Xeon).", "VASP, PBE relaxation (20 atoms, 24 k-points, 3 steps): 91 s on 32 vCPUs (AMD EPYC).", "VASP, PBE single point with band energies (20 atoms, 36 k-points, bands at 110 k-points): 2.6 min on 32 vCPUs (AMD EPYC).", "Together these used 3.9 vCPU-hours."]}}